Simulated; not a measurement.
{"formula": "Sc5RuAl4", "space_group": "P4/mmm", "property": "relaxed structure and formation energy", "method": {"name": "r²SCAN", "program": "dft", "known_error": "On alloys and other crystals with few anions or none in our tests, it missed measured formation enthalpies by 0.05 eV per atom and volumes by 1.5% on average. Its competing phases and elements may have used any of our builds. Put on one zero, their energies agreed within 0.13 meV per atom in nine of ten, but about one magnetic run in fifty ended in another state."}, "notes": ["A learned potential took the relaxation's first steps, and DFT finished it. No distortion of lower symmetry was looked for, except any that an order of spins or orbitals brings, so the crystal may be unstable against one.", "The hull is built from a list of measured and predicted phases of these elements, in the same method. Most of those were relaxed by a learned potential and then loosely by DFT, which in a few left the potential's cell as it was.", "In our tests the cohesive energies of 22 transition metals missed by 0.4 eV per atom on average, and a compound carries its elements' errors in proportion.", "The states at the Fermi level are averaged over about 0.1 eV.", "A label such as Sc1 counts that element's sites, in the structure's order.", "The formation energy is relative to hcp Sc (ferromagnetic in r²SCAN, unlike the real metal; the moments lower that metal by about 40 meV per Sc atom), hcp Ru and fcc Al.", "Our list of phases has no other structure of this formula, so none was compared."], "structure": {"cell": {"a": 3.321, "c": 16.874}, "sites": [["Sc", "1a", 0, 0, 0], ["Sc", "2g", 0, 0, 0.2061], ["Sc", "2g", 0, 0, 0.4117], ["Ru", "1d", 0.5, 0.5, 0.5], ["Al", "2h", 0.5, 0.5, 0.103], ["Al", "2h", 0.5, 0.5, 0.3094]], "relaxed_in": "r²SCAN", "before_relaxation": {"source": "a calculated one from the Alexandria database", "space_group": "P4/mmm", "cell": {"a": 3.324, "c": 16.917}, "sites": [["Sc", "1a", 0, 0, 0], ["Sc", "2g", 0, 0, 0.2057], ["Sc", "2g", 0, 0, 0.4108], ["Ru", "1d", 0.5, 0.5, 0.5], ["Al", "2h", 0.5, 0.5, 0.1028], ["Al", "2h", 0.5, 0.5, 0.3084]]}}, "values": {"formation_energy_eV_per_atom": -0.541, "energy_above_hull_meV_per_atom": 6, "cohesive_energy_eV_per_atom": 4.62, "band_gap_eV": 0.0, "states_at_fermi_level_per_eV_per_atom": 0.38, "unenhanced_sommerfeld_coefficient_mJ_per_K2_per_mol_of_atoms": 0.89, "density_g_per_cm3": 3.87, "volume_Å3_per_atom": 18.61, "magnetic_order": "none", "dimensions_of_bonding": 3, "is_polar": false, "nearest_neighbours_Å": {"Sc–Ru": 2.78, "Sc–Al": 2.91}, "neighbours": {"Sc1": "8 Al at 2.92 Å and 6 Sc (4 at 3.32 and 2 at 3.48 Å)", "Sc2": "8 Al at 2.92 Å and 6 Sc (4 at 3.32, 1 at 3.47 and 1 at 3.48 Å)", "Sc3": "4 Ru at 2.78 Å, 4 Al at 2.91 Å and 6 Sc (1 at 2.98, 4 at 3.32 and 1 at 3.47 Å)", "Ru": "8 Sc at 2.78 Å and 2 Al at 3.22 Å", "Al1": "8 Sc at 2.92 Å", "Al2": "8 Sc (4 at 2.91 and 4 at 2.92 Å) and 1 Ru at 3.22 Å"}, "shortest_distances_of_other_pairs_Å": {"Ru–Ru": 3.32, "Al–Al": 3.32}, "lowest_mixture_of_other_formulas": [{"formula": "Sc2Al", "space_group": "P6_3/mmc", "share_of_atoms": 0.4, "formation_energy_eV_per_atom": -0.376, "structure_is_from": "the Materials Project"}, {"formula": "Sc2RuAl3", "space_group": "P6_3/mmc", "share_of_atoms": 0.4, "formation_energy_eV_per_atom": -0.698, "structure_is_from": "the Materials Project"}, {"formula": "Sc3RuAl2", "space_group": "P4/mmm", "share_of_atoms": 0.2, "formation_energy_eV_per_atom": -0.59, "structure_is_from": "Alexandria"}], "energy_above_that_mixture_meV_per_atom": 6}, "notes_on_the_results": {"notes": ["The relaxed crystal is itself among the listed phases, one from Alexandria.", "No lower state came from starting with parallel or opposed spins."]}, "run_times": {"relaxation_and_ground_state": ["The learned potential PET-MAD, first guess at the structure, which DFT may not use (10 atoms): 12 s on 4 vCPUs (Intel Xeon).", "r²SCAN single point, 7 runs (10 atoms): from 9 s (256 k-points, light settings) to 20 s (256 k-points, spin-polarised, light settings) on 4 vCPUs (AMD EPYC), summing to 1.8 min.", "r²SCAN single point, 4 runs (20 atoms, 128 k-points, spin-polarised, light settings): 11 to 17 s each on 16 vCPUs (AMD EPYC), summing to 52 s.", "r²SCAN relaxation (10 atoms, 256 k-points, 4 steps): 12 s on 16 vCPUs (AMD EPYC).", "r²SCAN single point with band energies (10 atoms, 288 k-points, bands at 141 k-points): 10 s on 16 vCPUs (AMD EPYC).", "Together these used 28 vCPU-minutes."]}}